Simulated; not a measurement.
{"formula": "YZrS", "space_group": "P4/nmm", "property": "plasma frequency and Fermi velocity", "method": {"name": "r²SCAN", "program": "The DFT code and BoltzTraP2 26.3.1", "known_error": "In our tests on 28 metals, its plasma frequencies missed the measured ones by 13% in the median and were mostly too high, most of all in the magnets Fe and FeSn, at 1.7 and 2.6 times the measured."}, "notes": ["BoltzTraP2 interpolated the bands from 340 irreducible k-points. The sums over the Fermi surface are at 300 K, without spin–orbit coupling, averaged over magnetic domains. The plasma frequency is Drude's, unscreened. All electrons are taken to have one mean free path λ, which isn't calculated. Correlations that make electrons heavier are left out.", "These are the figures of the magnetic order that is given, and can change much with that order."], "caution": "The crystal's structure or ground state is in some doubt; see the notes after the results.", "values": {"plasma_frequency_eV": 2.24, "rms_fermi_velocity_1e5_m_per_s": 3.33, "resistivity_times_mean_free_path_1e-16_ohm_m2": 35.3, "lowest_plasma_frequency_eV": 2.16, "highest_plasma_frequency_eV": 2.39, "resistivity_times_mean_free_path_along_best_axis_1e-16_ohm_m2": 32.8, "resistivity_times_mean_free_path_along_worst_axis_1e-16_ohm_m2": 36.7}, "structure": {"origin_choice": 2, "cell": {"a": 3.896, "c": 8.971}, "sites": [["Y", "2c", 0.25, 0.25, 0.1794], ["Zr", "2c", 0.25, 0.25, 0.566], ["S", "2c", 0.25, 0.25, 0.8644]], "relaxed_in": "r²SCAN", "starting_structure": "a calculated one from the Alexandria database"}, "ground_state": {"method": "r²SCAN", "program": "dft", "energy_above_hull_meV_per_atom": 48, "magnetic_order": "antiferromagnetic"}, "notes_on_the_results": {"notes": ["The plasma frequency is 2.16 eV in the ab plane and 2.39 along c, with a root mean square of 2.24. On their own k-mesh, these sums have 0.39 states per eV and atom at the Fermi level.", "The resistivity times λ is 36.7 × 10⁻¹⁶ Ω m² in the ab plane and 32.8 along c, with a harmonic mean of 35.3.", "The remaining notes are on the crystal's structure and ground state.", "DFT often gives a metal weak moments that the real one lacks, so this one's may not be real.", "In its magnetic order, a distortion strains the crystal by up to 0.3%, which is averaged out in the structure that is given."]}, "run_times": {"this_property": ["r²SCAN single point with band energies, 5 runs (12 atoms, 384 k-points, spin-polarised): from 29 s (bands at 340 k-points) to 42 s (bands at 320 k-points) on 16 vCPUs (AMD EPYC), summing to 3.0 min.", "BoltzTraP2, band interpolation and Boltzmann transport, 3 runs (12 atoms, 14 bands): from 3 s (60 irreducible k-points) to 5 s (340 irreducible k-points) on 4 vCPUs (AMD EPYC), summing to 12 s.", "Together these used 48 vCPU-minutes."]}}